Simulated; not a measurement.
{"title": "The resistivity that dilute Ag adds to Nb", "method": "Plane-wave PAW DFT in our DFT code, at 570 eV with a Fermi–Dirac smearing of 0.1 eV. In a small cell of 64 sites, r²SCAN relaxed each defect from one or more shaken starts with no symmetry, and the lowest end was searched for lower electronic and magnetic states in each functional but LAK, which is run without spin, and only where r²SCAN finds no moment. A moment that gains under 0.01 eV is dropped. That form, and up to two within 0.2 eV of it, were then relaxed with their symmetry held in a large cell of 216 sites at the crystal's own lattice, which chose between them. The resistivity is that of a lone defect in the infinite metal, to all orders in the large cell's self-consistent potential (on 4×4×4 k-points), and is averaged over its equivalent sites and orientations. One at.% is one defect for each 100 of the crystal's atoms. PBEsol, RPBE and LAK take the same structure, scaled to their own volume of the crystal. It's the cold, dilute limit, with no phonons, clusters or Kondo effect, and with no spin–orbit coupling unless that is named.", "our tests": "In our r²SCAN tests on about ten symmetric defects in six good metals, a denser mesh or a smearing of 0.04 eV changed the resistivity by at most 2%, and a cell of half the size by at most 4% (or 5% for one very weak scatterer). On 28 impurities' places, about twice as many fresh starts of the same kinds found nothing lower by more than about 0.01 eV, but other kinds of start often did. The functionals' spread is no bound on the error. Where H, B, C, N, O, F, P, S, Cl or Ar stands for a host atom, it was also searched from farther off that site. That found a lower form or pair at about one site in five, as their records say. Other guests had that search only in a few roomy hosts. About 600 of the searched sites also had a wider search in VASP, which led to a still lower form or pair at about 4% of them, so some of the rest probably have one too.", "lab check": "This method passed its lab check on elemental metals. The main method differed from the measured residual resistivities of 67 solutes and vacancies, in 12 elemental metals, by 30% on average, where our limit for passing is 35%. The 6 vacancies were off by a factor of 1.6 on average (5 too high), and the 12 solutes in cobalt by a factor of 1.6 on average (11 too low). The worst was a magnetic solute, too low by a factor of 4.9 in r²SCAN, but within a quarter in three other functionals. The main method differed from 6 less certain values, among them Ru's only two, by a factor of 2.3 on average. We found no measurement for Rh, Ir or a compound.", "host": {"formula": "Nb", "structure": "bcc", "space group": "Im-3m (229)", "a, b and c in r²SCAN, Å": [3.304, 3.304, 3.304]}, "defects": [{"defect": "Ag on the Nb site", "the added resistivity in the dilute limit, in µΩ·cm per at.%, as a mean over directions": {"r²SCAN": 3.45, "PBEsol": 3.37, "RPBE": 3.47, "LAK": 3.66}, "the methods' range, as % of their mean": 8, "that resistivity from the small cell, in r²SCAN": {"relaxed": 3.35, "with the host's atoms left on their sites": 3.16}, "the relaxed defect, in r²SCAN": {"nearest atoms' distances from it, Å (and those of their sites in the perfect crystal)": ["8 Nb at 2.91 (2.86)", "6 Nb at 3.30 (3.30)"], "largest move of a host atom, Å": 0.05, "swelling of the crystal at a fixed number of sites, Å³, from the stress": -1.2, "Bader charge, e": -1.1}, "search": {"starts": 1}}], "series": ["The resistivity of Ag in place of an atom in conductors for wiring", "The resistivity of foreign atoms on the Nb site of Nb"], "structures, in r²SCAN": {"crystal": {"primitive vectors, Å": [[-1.6522, 1.6522, 1.6522], [1.6522, -1.6522, 1.6522], [1.6522, 1.6522, -1.6522]], "atoms, Å": ["Nb 0 0 0"], "supercell, in primitive vectors": [[6, 0, 0], [0, 6, 0], [0, 0, 6]]}, "Ag on the Nb site": {"place in the crystal, Å": [0.0, 0.0, 0.0], "nearest atoms, from there": ["Ag 0 0 0", "Nb 1.679 1.679 -1.679", "Nb -1.679 -1.679 1.679", "Nb 1.679 -1.679 1.679", "Nb -1.679 1.679 -1.679", "Nb -1.679 1.679 1.679", "Nb 1.679 1.679 1.679", "Nb 1.679 -1.679 -1.679", "Nb -1.679 -1.679 -1.679", "Nb 3.295 0 0", "Nb -3.295 0 0", "Nb 0 3.295 0", "Nb 0 0 3.295", "Nb 0 -3.295 0", "Nb 0 0 -3.295", "Nb 0 -3.3 3.3", "Nb 0 3.3 -3.3", "Nb -3.3 0 3.3", "Nb 3.3 3.3 0", "Nb 3.3 0 3.3", "Nb -3.3 3.3 0", "Nb 0 3.3 3.3", "Nb 0 -3.3 -3.3", "Nb 3.3 0 -3.3", "Nb 3.3 -3.3 0", "Nb -3.3 0 -3.3", "Nb -3.3 -3.3 0"]}}, "run_times": ["r²SCAN relaxation of the perfect crystal in our DFT code (1 atoms): 4 s on 8 vCPUs (AMD EPYC).", "r²SCAN relaxations from several starts, without symmetry, in our DFT code (64 atoms): 1,102 s on 16 vCPUs (AMD EPYC 9755).", "r²SCAN search for lower electronic states in our DFT code (64 atoms): 374 s on 16 vCPUs (Intel Xeon 6975P-C).", "PBEsol stresses of the perfect crystal, for its volume, in our DFT code (1 atoms): 7 s on 8 vCPUs (AMD EPYC).", "PBEsol search for lower electronic states in our DFT code (64 atoms): 296 s on 16 vCPUs (Intel Xeon).", "RPBE stresses of the perfect crystal, for its volume, in our DFT code (1 atoms): 7 s on 8 vCPUs (AMD EPYC).", "RPBE search for lower electronic states in our DFT code (64 atoms): 199 s on 16 vCPUs (AMD EPYC).", "r²SCAN relaxation in our DFT code (216 atoms): 489 s on 16 vCPUs (Intel Xeon).", "r²SCAN residual resistivity in our DFT code, 3 runs (64 to 216 atoms): 70 to 849 s each on 16 vCPUs (AMD EPYC, Intel Xeon 6975P-C).", "PBEsol residual resistivity in our DFT code (216 atoms): 347 s on 16 vCPUs (AMD EPYC 9R45).", "RPBE residual resistivity in our DFT code (216 atoms): 1,979 s on 16 vCPUs (Intel Xeon).", "LAK stresses of the perfect crystal, for its volume, in our DFT code (1 atoms): 10 s on 8 vCPUs (AMD EPYC).", "LAK residual resistivity in our DFT code (216 atoms): 719 s on 16 vCPUs (Intel Xeon 6975P-C).", "r²SCAN single point on the perfect supercell in our DFT code, 2 runs (64 to 216 atoms): 40 to 60 s each on 16 vCPUs (AMD EPYC, Intel Xeon).", "PBEsol single point on the perfect supercell in our DFT code (216 atoms): 57 s on 16 vCPUs (AMD EPYC).", "RPBE single point on the perfect supercell in our DFT code (216 atoms): 57 s on 16 vCPUs (AMD EPYC).", "r²SCAN stresses of the perfect crystal, for its volume, in our DFT code (1 atoms): 8 s on 8 vCPUs (AMD EPYC)."]}